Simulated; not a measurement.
{"formula": "Ra2EuSbO6", "space_group": "Fm-3m", "property": "a calculation that gave no result", "of": {"calculation": "an absorption spectrum", "settings": {"gap": "HSE06", "wavelength": 589, "thickness": 500}}, "method": {"name": "an absorption spectrum, for the crystal as relaxed in r²SCAN", "program": "dft"}, "notes": ["The remaining notes are on the crystal's structure and ground state.", "Nearly all the compounds of Ra from which the hull is built are copies of like elements' compounds, so a missing competing phase is likelier than usual.", "r²SCAN puts Eu's filled 4f levels too high, which narrows the gap of a compound of divalent Eu or closes it, and its volume can be 5% too small. It also binds trivalent Eu too weakly, by about 0.6 eV for each Eu atom beyond its usual error, in our test against measurement.", "Beside the open 4f shell of trivalent Ce, Eu or Yb, the gap in r²SCAN usually opens at the 4f levels, and was 4 to 8 times too narrow in our tests on five oxides.", "r²SCAN can choose the wrong magnetic order, or give one to a crystal that really has none."], "caution": "The crystal's structure or ground state is in some doubt; see the notes after the results.", "structure": {"cell": {"a": 8.598}, "sites": [["Ra", "8c", 0.25, 0.25, 0.25], ["Eu", "4a", 0, 0, 0], ["Sb", "4b", 0.5, 0.5, 0.5], ["O", "24e", 0.2668, 0, 0]], "relaxed_in": "r²SCAN", "starting_structure": "a guess, made by putting other elements into another crystal's structure, with its cell estimated from like compounds, by learned potentials and a fit to DFT's volumes"}, "ground_state": {"method": "r²SCAN", "program": "dft", "energy_above_hull_meV_per_atom": 0, "magnetic_order": "ferromagnetic"}, "notes_on_the_results": {"notes": ["It stopped with an error.", "The remaining notes are on the crystal's structure and ground state.", "Its Eu has a moment of about 6 μB, which marks it as trivalent, or nearly so. The real trivalent ion has no moment in its ground state, since its orbital moment, which is left out here, cancels its spin. r²SCAN also puts its one empty majority-spin 4f level at or just above the Fermi level, which closes any real gap or makes it far too narrow.", "A distortion to a lower symmetry strains the crystal by up to 0.3%, which is averaged out in the structure that is given."]}, "run_times": {"this_calculation": ["r²SCAN single point with independent-particle optics (10 atoms, 6×6×6 k-mesh, 1 k-point for the optics, 35 empty bands, spin-polarised): 66 s on 4 vCPUs (Intel Xeon).", "r²SCAN single point with independent-particle optics, stopped by an error, 3 runs (10 atoms, 6×6×6 k-mesh, 56 empty bands, spin-polarised): 27 to 67 s each on 16 vCPUs (Intel Xeon), summing to 2.2 min.", "Together these used 40 vCPU-minutes."]}}